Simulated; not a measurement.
{"defect": "a dangling bond on O, backed by one Si", "passivant": "H", "place": "5.8 Å into the amorphous SiO₂ from interface 1, strained Si₀.₇₅Ge₀.₂₅(110) under SiO₂", "stack": "SiO₂ on strained Si₀.₇₅Ge₀.₂₅(110)", "series": ["one dangling bond's passivants (at H129, a dangling bond on O, backed by one Si) in a stack of SiO₂ on strained Si₀.₇₅Ge₀.₂₅(110), by the passivant", "H on the dangling bonds in a stack of SiO₂ on strained Si₀.₇₅Ge₀.₂₅(110)", "H, at the dangling bond that H129 leaves in a stack of SiO₂ on Si(110), and in stacks of the same bonding, by the channel's share of Ge"], "model": "The clean cell has 231 atoms and is 10.9 × 11.5 Å in the plane. It repeats 19 Å of Si₀.₇₅Ge₀.₂₅ and 12 Å of amorphous SiO₂, with no vacuum. In the plane the Si₀.₇₅Ge₀.₂₅ has r²SCAN's lattice constant of Si (a = 5.444 Å). The alloy has its share of Ge in each plane, at random, but its atoms that bond to the film's anions are all Si, and so are those that bear H. Its band edges are those of a 16-atom cell, which in r²SCAN lay within 0.06 eV (about 10% of the gap) of the mean of six random 64-atom ones. The film is one small, fully bonded network of about 2.3 g/cm³, which stands in for the glass. The channel's atoms with one, two and three bonds to O number 10, 1 and 0 at interface 1, and 10, 0 and 0 at interface 2. The cell has the bonds of a model of SiO₂ on Si(110). That is one of 48 networks that were annealed by switching bonds under a model of springs, with six H atoms on chosen sorts of site. The learned potential PET-MAD relaxed the lowest, and r²SCAN chose among eight for a low energy, a clean gap, a small field in the channel and a usual density. The cell was aged until 47 anneals and pushes with PET-MAD proposed nothing that r²SCAN put 0.01 eV lower. r²SCAN then relaxed its atoms and its period. A real interface has many local structures, and this is only one.", "method": "Plane-wave PAW DFT in our DFT code, with waves that fade out about a cutoff of 510 eV and end at 561, the one k-point (¼, ¼, ¼) and 0.01 eV of Gaussian smearing. The meta-GGA r²SCAN and the screened hybrid HSE06 each relaxed all the atoms, at a fixed lattice. The learned potential PET-MAD, which knows no charge, relaxed 11 starts of the bare defect and 13 with the passivant, and proposed their forms. Rough neutral single points, and then the relaxed states' orbitals, suggested which charges could be stable with the Fermi level between about -1.6 and 2.5 eV on HSE06's scale below. No charge past ±4 was tried, nor past ±2 in a cell that differs from the clean one only by an O atom or an added H. r²SCAN relaxed the likeliest forms, and any that were built by rule, with the charge 0 or −1 when bare and 0 with the passivant. In each charge that the passivated one held, it also relaxed any new form among the lowest two that another learned potential found from those forms and 32 or more distortions. HSE06 relaxed the lowest of them, and further starts. Each charge's lowest state was then solved again with a free spin and a search for lower electronic states. A charge counts only if it stays at the defect, and its periodic images are removed by this study's own solution of Komsa and Pasquarello's model for layered dielectrics. The single points are only of the charges that HSE06 holds. So small a cell can't show a shallow level. A layer's band edges are calculated apart, in the same functional on a k-mesh, and lined up by the potential at its inner atoms. They are the bulk material's, and lack a thin layer's confinement, though a monolayer's are those of the lone sheet. A crystal's have r²SCAN's shift from spin–orbit coupling, which nothing else has, and a glass's lie in the tails of its bands. No energy has vibrations or temperature.", "known_errors": "Against 10 measured activation energies of H₂'s reaction with dangling bonds and of the H's loss, with zero-point terms, HSE06 was 0.35 eV off on average (16% of their size). That missed our marks, but beat predicting no change between like cases. The others' mean misses were: HISS 0.36 eV (17%), r²SCAN 0.39 eV (18%). At the Si and Ge of a channel, its barriers counted from H₂ in the gas were on average 0.33 eV too low (21%), and its energies to free an H atom 0.48 eV too high (18%). Some of the measured barriers count from H₂ dissolved in the oxide, which could move that first error by 0.1 eV (6%) either way. Those are all in Si, SiGe, SiC or SiO₂, and no other material's, passivant's or step's energy was checked. r²SCAN's anharmonic X–H stretches were on average 2.6% from 12 measured ones, some of them on free surfaces. That failed our check, as it did no better between like cases than predicting no change. Against 10 measured levels of dangling bonds at Si and SiC under SiO₂, HSE06 was 0.58 eV off on average (28% of the gap). That failed our check, as it did no better between like cases than predicting no change. On Si its +1/0 levels were on average 0.31 eV too low (28%), and its 0/−1 levels 0.13 eV too high (12%). On SiC those of a C adatom over a second-layer C, which may not be the measured centre, were 2.01 eV too high (62%). Against 46 measured levels of main-group defects in bulk crystals, placed in the middle of such stacks' channels, HSE06 gave a value for 43, and was 0.13 eV off on average (7% of the gap). That missed our marks, but beat predicting no change between like cases. Against 24 measured levels of transition metals placed likewise, HSE06 was 0.18 eV off on average (13% of the gap). That passed our check. Against 9 measured levels in insulators, which are less surely assigned, HSE06 gave a value for 7, and was 0.54 eV off on average (8% of the insulator's calculated gap), mostly too low. That missed our marks, but beat predicting no change between like cases. Against 36 measured valence offsets at insulators, HSE06 was 0.73 eV off on average (36% of their size), mostly too low. That missed our marks, but beat predicting no change between like cases. HSE06's isotropic hyperfine couplings were a median of 22% from 9 measured ones. That missed our marks, but beat predicting no change between like cases. A 4×4 k-mesh moved r²SCAN's formation energies of seven defects by up to 0.03 eV (about 1%) in a stack on Si that is 12 Å wide, and a Si vacancy's by 0.18 eV (about 5%) in one of 11 Å. The search for forms had one round unless the method says two, and it can miss a lower one, above all in a glass. After one round, a harder search put some charge over 0.1 eV lower in r²SCAN in 18 of 70 random defects, by 0.55 eV on average (19% of those formation energies) and up to 1.3. After two, a third round did so in 8 of 50 others, by 0.47 eV on average (23% of those formation energies) and up to 1.0. A state with fewer than two unpaired electrons had our DFT code's light search for lower electronic states, and its standard one lowered none of 180 such states. In 139 defects, VASP's r²SCAN levels on the same structures differed by 0.02 eV on average (0.8% of the first layer's HSE06 gap). In 73 cases drawn at random, a wider search from another seed found a passivated form over 0.1 eV lower in r²SCAN for 21, by up to 3.44 eV (74% of its binding energy). In 69 cases, VASP's r²SCAN binding energy on the same structures differed by 0.03 eV on average (0.5%).", "notes": ["The passivated site is the clean stack's own, which was built round this H.", "In each charge the search preferred forms in which the passivant stays as a cap on that atom. One with other bonds can be lower.", "The lone interstitial: In HSE06's charge +1 it brings the new bond O128–H232.", "Bare: The defect may have further levels in its own layer's wider gap, since a charge whose orbital lies in the bands of Si₀.₇₅Ge₀.₂₅ can't be kept on it here.", "Bare: At a level outside the gap of Si₀.₇₅Ge₀.₂₅, one of the two charges would in time give its carrier to those bands. It stays at the defect here, since this thin cell's gap is wider or its own atoms hold it.", "Bare: In TASK charge 0 has another spin than in HSE06.", "With the passivant: No other charge was run, as no form had an orbital at the defect that could take one in that range. This cell can't show a shallow level.", "With the passivant: The defect may have further levels in its own layer's wider gap, since a charge whose orbital lies in the bands of Si₀.₇₅Ge₀.₂₅ can't be kept on it here."], "conventions": "Edges, levels and orbitals count from each functional's own valence edge of Si₀.₇₅Ge₀.₂₅, where that layer comes nearest to the bare defect, though a lone interstitial inside that layer counts from the edge at its own place. A built-in field makes that edge vary with depth, which moves any energy that changes the charge. A binding energy is what it takes to remove the passivant, and a reaction energy is negative where passivation gives energy off. An energy at an edge or at mid-gap has the Fermi level there in Si₀.₇₅Ge₀.₂₅, and each defect in its lowest held charge. Atoms keep their numbers in the clean stack, added ones follow those, and z runs across the layers. Each near atom is at its periodic image nearest the defect, so a bond may cross the cell's edge. An IAO charge is an atom's charge in our DFT code's intrinsic atomic orbitals.", "band_edges_eV": {"HSE06": {"Si₀.₇₅Ge₀.₂₅": {"valence": 0.0, "conduction": 0.9}, "amorphous SiO₂": {"valence": -3.82, "conduction": 3.65}}, "HISS": {"Si₀.₇₅Ge₀.₂₅": {"valence": 0.0, "conduction": 1.16}, "amorphous SiO₂": {"valence": -4.33, "conduction": 4.21}}, "TASK": {"Si₀.₇₅Ge₀.₂₅": {"valence": 0.0, "conduction": 0.82}, "amorphous SiO₂": {"valence": -3.58, "conduction": 4.92}}, "r²SCAN": {"Si₀.₇₅Ge₀.₂₅": {"valence": 0.0, "conduction": 0.55}, "amorphous SiO₂": {"valence": -3.21, "conduction": 3.15}}, "G₀W₀ from HSE06, in the bulk crystal, on HSE06's scale, with no like correction to the defect's levels": {"known_error": "G₀W₀'s edges aren't shown to be better than the hybrids'. It has no vertex terms or vibrations, its gap of Si is 1.41 eV, or 26% over the 1.12 measured at room temperature, and a start from r²SCAN made seven crystals' gaps 6 to 15% narrower.", "Si₀.₇₅Ge₀.₂₅": {"valence": -0.55, "conduction": 0.61}}}, "binding_energy_eV": {"against a free H atom": {"with both in charge 0": {"HSE06": 5.47, "HISS": 5.5}, "at the valence edge": {"HSE06": 4.78, "HISS": 5.05, "r²SCAN": 4.49}, "at mid-gap": {"HSE06": 4.33, "HISS": 4.47, "r²SCAN": 4.22}, "at the conduction edge": {"HSE06": 3.88, "HISS": 3.89, "r²SCAN": 3.94}}, "against interstitial H, as found at one place 5.2 Å into the amorphous SiO₂": {"at the valence edge, where HSE06 gives that the charge +1": {"HSE06": 3.35, "r²SCAN": 3.32}, "at mid-gap, where HSE06 gives that the charge +1": {"HSE06": 3.35, "r²SCAN": 3.32}, "at the conduction edge, where HSE06 gives that the charge +1": {"HSE06": 3.35, "r²SCAN": 3.32}}}, "reaction_energy_at_mid-gap_eV": {"exchanging atoms with H₂ molecules": {"HSE06": -2.06, "HISS": -2.21, "r²SCAN": -1.88}}, "effect on the gap of Si₀.₇₅Ge₀.₂₅": {"bare, it has the charge −1 across the gap, as a fixed charge or an ionised acceptor; with the passivant, it is neutral across the gap": ["HSE06", "HISS", "r²SCAN"]}, "lowest_held_charges_as_the_Fermi_level_rises_through_that_gap": {"bare": {"HSE06": ["−1"], "HISS": ["−1"], "TASK": ["−1"], "r²SCAN": ["−1"]}, "passivated": {"HSE06": ["0"], "HISS": ["0"], "r²SCAN": ["0"]}}, "charge_transition_levels_eV": {"bare": {"0/−1": {"HSE06": -0.7, "HISS": -0.45, "TASK": -0.58}}, "passivated": "No deep level was found."}, "agreement_of_the_functionals": {"spread_of_the_binding_energy_at_mid-gap": "0.25 eV, or 6% of HSE06's binding energy", "all_give_the_reaction_with_the_elements_one_sign": true, "all_give_one_effect_on_the_gap": true}, "bare_at_mid-gap_in_HSE06": [{"charge": "−1", "net_spin_moment_mu_B": 0, "atoms": [{"atom": "O128", "bonds_angstrom": {"Si140": 1.585, "Si134": 1.802}, "bond_angles_degrees": [131.6], "iao_charge": -0.94, "iao_charge_in_the_clean_stack": -0.85}], "new_bonds_angstrom": {"O128–Si134": 1.8}, "largest_move_of_a_host_atom_angstrom": {"within 5 Å": 1.31, "beyond": 0.44}, "included_correction_for_periodic_images_eV": 0.12}], "passivated_in_HSE06": [{"charge": "0", "net_spin_moment_mu_B": 0, "atoms": [{"atom": "O128", "bonds_angstrom": {"H129": 0.956, "Si140": 1.614}, "bond_angles_degrees": [122.6], "iao_charge": -0.85, "iao_charge_in_the_clean_stack": -0.85}, {"atom": "H129", "bonds_angstrom": {"O128": 0.956}, "iao_charge": 0.42, "iao_charge_in_the_clean_stack": 0.42}], "distances_across_the_defect_angstrom": {"O128–H129": 0.96}, "largest_move_of_a_host_atom_angstrom": {"within 5 Å": 0.01, "beyond": 0.0}, "included_correction_for_periodic_images_eV": 0.0, "near_atoms_angstrom": {"H129": [-0.2, -0.43, 0.0], "O128": [0.2, 0.43, 0.0], "Si140": [1.8, 0.64, 0.14], "O160": [2.63, -0.33, -0.86], "O215": [2.29, 0.4, 1.67], "O167": [2.08, 2.16, -0.37], "O225": [-1.19, -2.48, 1.31], "O178": [1.4, -2.67, 1.03], "Si134": [0.21, -2.59, 2.11], "O187": [0.41, -1.31, 3.06], "O163": [-3.06, -0.76, -1.17], "Si156": [1.47, 2.9, -1.68], "O222": [1.35, 1.84, -2.89], "O191": [0.1, 3.61, -1.2], "O228": [0.48, -0.37, -3.86], "O204": [-3.89, 0.31, 1.13], "O190": [-2.46, 3.19, -1.05], "Si130": [-3.39, -2.35, -1.35], "Si133": [-2.67, -3.15, 1.46]}}], "hydrogen's_vibrations_in_r²SCAN": {"charge": "0", "stretches_with_only_that_bond's_atoms_moving_per_cm": [{"bond": "O128–H129", "length_angstrom": 0.959, "with_H": {"harmonic": 3857, "anharmonic_fundamental": 3689}, "with_D": {"harmonic": 2808, "anharmonic_fundamental": 2718}}], "harmonic_modes_of_its_H_with_all_other_atoms_held_per_cm": [283, 752, 3744], "their_zero_point_energy_eV": {"H": 0.296, "D": 0.21}}, "run_times": ["r²SCAN relaxation in our DFT code, 39 runs (230 to 232 atoms): 50 to 710 s each on 16 vCPUs (AMD EPYC, Intel Xeon).", "search of the defect's forms with the learned potential PET-MAD, 4 runs (230 to 232 atoms): 189 to 431 s each on 16 vCPUs (AMD EPYC, Intel Xeon).", "r²SCAN single point with a search for lower states in our DFT code, 6 runs (230 to 232 atoms): 117 to 230 s each on 16 vCPUs (AMD EPYC, Intel Xeon 6975P-C).", "r²SCAN rough single points on the proposed forms in our DFT code, 11 runs (230 to 232 atoms): 50 to 271 s each on 16 vCPUs (AMD EPYC, Intel Xeon).", "HSE06 relaxation in our DFT code, 6 runs (231 to 232 atoms): 279 to 745 s each on 16 vCPUs (AMD EPYC, Intel Xeon).", "HSE06 single point with a search for lower states in our DFT code, 3 runs (230 to 231 atoms): 31 to 73 s each on one H200.", "HSE06 relaxation in our DFT code, 4 runs (230 atoms): 14 to 83 s each on one H200.", "HISS single point with a search for lower states in our DFT code, 3 runs (230 to 231 atoms): 46 to 105 s each on one H200.", "TASK single point with a search for lower states in our DFT code, 3 runs (230 to 231 atoms): 124 to 749 s each on 16 vCPUs (AMD EPYC, Intel Xeon).", "relaxations with a learned potential, and not DFT, 7 runs (231 to 232 atoms): 6 to 19 s each on one shared H100.", "HSE06 single point with a search for lower states in our DFT code (231 atoms): 1,166 s on 32 vCPUs (AMD EPYC 9755).", "HISS single point with a search for lower states in our DFT code (231 atoms): 1,379 s on 32 vCPUs (AMD EPYC 9755).", "r²SCAN displacements of hydrogen in our DFT code (231 atoms): 951 s on 16 vCPUs (AMD EPYC 9755).", "HSE06 single point with a search for lower states in our DFT code, 3 runs (232 atoms): 34 to 42 s each on one H100."]}